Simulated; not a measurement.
{"formula": "KAgCO3", "space_group": "Ibca", "property": "effective masses", "method": {"name": "r²SCAN without spin–orbit coupling or phonons, as the bare bands' conductivity masses, averaged over each edge's carriers at 300 K", "program": "The DFT code and BoltzTraP2 26.3.1", "known_error": "We have no test on bands as narrow as its holes', whose masses depend strongly on the functional, and whose real carriers often hop as small polarons, while in our tests the electrons' masses of 12 semiconductors were 8% off HSE06's."}, "notes": ["A carrier's mass is the harmonic mean over directions.", "The distance to the next band is the least at one k-point, among the states within 0.1 eV of the edge.", "Coordinates of k are in the reciprocal axes of the conventional cell.", "The remaining notes are on the crystal's structure and ground state.", "r²SCAN puts Cu's and Ag's filled d levels too high, so such a compound's gap is typically 0.8 to 1.5 eV too narrow, and can close."], "structure": {"cell": {"a": 5.686, "b": 5.882, "c": 20.579}, "sites": [["K", "8e", 0, 0.25, 0.1807], ["Ag", "8d", 0.25, 0.1351, 0], ["C", "8e", 0, 0.25, 0.3727], ["O", "8e", 0, 0.25, 0.3108], ["O", "16f", 0.1431, 0.115, 0.9028]], "relaxed_in": "r²SCAN", "starting_structure": "a measured one from the Crystallography Open Database"}, "values": {"electron_mass_mₑ": 2.5, "electron_masses_by_direction_mₑ": {"along c": 1.6, "along b": 2.6, "along a": 4.9}, "electron_density_of_states_mass_mₑ": 2.4, "effective_density_of_conduction_states_at_300_K_per_cm3": 9e+19, "conduction_bottom_at": "Γ", "distance_to_the_next_conduction_band_eV": 0.4, "hole_mass_mₑ": 4.8, "hole_masses_by_direction_mₑ": {"along b": 2.7, "along c": 7.2, "along a": 8.6}, "hole_density_of_states_mass_mₑ": 8.5, "effective_density_of_valence_states_at_300_K_per_cm3": 6.3e+20, "valence_top_at": "near k = (0.29, 0, 0)", "distance_to_the_next_valence_band_eV": 0.0}, "ground_state": {"method": "r²SCAN", "program": "dft", "energy_above_hull_meV_per_atom": 0, "magnetic_order": "none"}, "run_times": {"this_property": ["r²SCAN single point with band energies, 5 runs (24 atoms, 32 k-points): from 9 s (bands at 40 k-points) to 33 s (bands at 320 k-points) on 16 vCPUs (AMD EPYC), summing to 2.0 min.", "r²SCAN single point with band energies (24 atoms, 32 k-points, bands at 1 k-point): 13 s on 4 vCPUs (AMD EPYC).", "BoltzTraP2, band interpolation and Boltzmann transport (24 atoms, 5 bands, 465 irreducible k-points): 4 s on 4 vCPUs (AMD EPYC).", "Together these used 34 vCPU-minutes."]}}